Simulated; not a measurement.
{"formula": "LuCo3B2", "space_group": "P6/mmm", "property": "sound speeds, the Debye temperature, and rough estimates of the thermal conductivity", "method": {"name": "Christoffel's equation for sound, starting from the crystal as relaxed in AM05", "program": "VASP 6.6.1", "run_in": "AM05", "by_quantity": ["Debye temperature, longitudinal speed of sound, transverse speed of sound: AM05, from the elastic constants"], "in_general": "The elastic constants, from strained cells in the ground state's own method, give the speeds and the Debye temperature. Cahill's model gives the conductivity of a glass, and Slack's formula a rough one for the crystal, with no scattering calculated and the anharmonicity guessed from Poisson's ratio. In our test on 51 measured crystals, with r²SCAN's elastic constants, Slack's was typically off by a factor of 2.6, either way. The ground state's own program gives the stresses. Our own scripts fit the elastic constants to them, and apply the published formulas."}, "structure": {"cell": {"a": 4.875, "c": 2.992}, "sites": [["Lu", "1a", 0, 0, 0], ["Co", "3g", 0.5, 0, 0.5], ["B", "2c", "1/3", "2/3", 0]], "relaxed_in": "AM05", "starting_structure": "a measured one from the Crystallography Open Database"}, "values": {"longitudinal_sound_speed_of_a_polycrystal_in_km/s": 6.52, "shear_sound_speed_of_a_polycrystal_in_km/s": 3.78, "Debye_mean_of_the_sound_speeds_in_km/s": 4.19, "highest_sound_speed_in_any_direction_in_km/s": 6.66, "lowest_sound_speed_in_any_direction_in_km/s": 3.34, "acoustic_impedance_of_a_polycrystal_in_MRayl": 65.6, "Debye_temperature_from_the_elastic_constants_in_K": 573, "least_lattice_thermal_conductivity_at_300_K_by_Cahill's_model_in_W/(m_K)": 1.34, "lattice_thermal_conductivity_at_300_K_by_Slack's_formula_in_W/(m_K)": null}, "notes_on_the_results": {"notes": ["Sound, from the elastic constants by VASP's AM05: in a polycrystal 6.52 km/s lengthwise and 3.78 in shear, from a bulk modulus of 236 GPa, a shear modulus of 144 GPa and a density of 10.07 g/cm³. Its acoustic impedance is 65.6 MRayl.", "The three waves' speeds in km/s are 6.56, 4.01 and 3.93 along a; 5.98, 3.93 and 3.93 along c. Over all directions they range from 3.34 to 6.66.", "Debye temperature: 573 K, from a mean speed of 4.19 km/s, which is over the single crystal's directions and weights the slowest waves most.", "Cahill's model gives 1.34 W/(m K) at 300 K for the conductivity that its lattice would have as a glass, which is roughly the least that it could have.", "In AM05 it is a metal, whose electrons carry and scatter heat, so Slack's estimate is left out."]}, "run_times": {"this_calculation": ["The learned potential PET-OMat, finite-difference Hessian to precondition DFT's relaxation, 4 runs (6 atoms): 1 to 9 s each on 4 vCPUs (Intel Xeon), summing to 19 s.", "VASP, AM05 relaxation in a fixed cell for the elastic constants, 4 runs (6 atoms, 4,508 k-points): from 93 s (1 step) to 17 min (2 steps) on 16 vCPUs, summing to 34 min.", "Together these used 9.0 vCPU-hours."]}}